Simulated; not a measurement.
{"formula": "AgCrHfS4", "space_group": "Imma", "property": "Bader charges", "method": {"name": "r²SCAN, with Bader's analysis of the density", "program": "our DFT code", "known_error": "In our tests on over 100 crystals, our DFT code's and VASP's mean charges of an element differed by 0.01 e in the median, and by about 0.3 e at most, in perchlorates, where our DFT code's match a calculation with all the electrons."}, "notes": ["Sites are numbered by element in the order of the structure's list, and are given only where an element's atoms differ by 0.05 e or more.", "A Bader charge is not an oxidation state: in a salt it's usually smaller, and in an alloy it also counts how the atoms share the space.", "Our own script averages the atoms' charges, and gives any maximum of the density on a bond between two like atoms of a non-metal or metalloid to those atoms.", "The values leave out spin–orbit coupling.", "The remaining notes are on the crystal's structure and ground state.", "r²SCAN can choose the wrong magnetic order, or give one to a crystal that really has none."], "caution": "The crystal's structure or ground state is in some doubt; see the notes after the results.", "values": {"mean_charges_e": {"Ag": 0.48, "Cr": 1.42, "Hf": 2.27, "S": -1.04}, "charges_of_unlike_sites_e": {"S1": -1.01, "S2": -1.08}, "mean_basin_volumes_Å3": {"Ag": 21.3, "Cr": 10.1, "Hf": 12.3, "S": 24.7}}, "structure": {"cell": {"a": 7.366, "b": 7.474, "c": 10.364}, "sites": [["Ag", "4e", 0, 0.25, 0.6372], ["Cr", "4c", 0.25, 0.25, 0.25], ["Hf", "4a", 0, 0, 0], ["S", "8h", 0, 0.0351, 0.2439], ["S", "8i", 0.235, 0.25, 0.0131]], "relaxed_in": "r²SCAN", "starting_structure": "a calculated one from the Materials Project"}, "ground_state": {"method": "r²SCAN", "program": "our DFT code", "energy_above_hull_meV_per_atom": 3, "magnetic_order": "antiferromagnetic"}, "notes_on_the_results": {"notes": ["The remaining notes are on the crystal's structure and ground state.", "The crystal's relaxation began in space group I2_12_12_1 with 14 atoms in the primitive cell, and ended within 0.03 Å of the higher symmetry of space group Imma.", "Learned potentials relaxed some other structures of this formula and put them higher, and DFT didn't calculate them, so one may still be lower.", "Without a U, the gap in r²SCAN of a compound with moments on an open d shell can be several times too narrow."]}, "run_times": {"this_property": ["Our DFT code, r²SCAN single point with Bader charges (28 atoms, 64 k-points, spin-polarised): 43 s on 16 vCPUs (AMD EPYC)."]}}